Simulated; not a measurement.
{"step": "RhCp(CO)2* + O* → Rh(CO)2* + cyclo[CH(O)CHCHCHCH]*", "covered_by": "O*, 16 in the cell, or 10.2 a nm²", "abbreviations": {"Cp": "cyclopentadienyl, C5H5"}, "face": "Rh(111)", "about": "Part of a network of reactions for the thermal atomic layer deposition of Rh on itself. The slab was cut from the crystal at rev-vdW-DF2's lattice (a = 3.811 Å), and is 6.6 Å thick, with its lowest 50% of atoms held. In rev-vdW-DF2's tests of this slab with Cl, CO and an adatom, a finer k-mesh than the energies' moved an energy of adsorption by up to 0.01 eV (0.6%), a wider cell (where the site was the same) by 0.04 eV (2.1%), and more held layers by 0.06 eV (3.0%), where the percentages are of those energies' mean size. The clean slab has no moment in rev-vdW-DF2, but r²SCAN+rVV10 has a magnetic state that is 3 meV an atom lower, which isn't used.", "method": "Plane-wave PAW DFT in our DFT code. rev-vdW-DF2 made the structures and vibrations, from starts that learned potentials proposed, and r²SCAN+rVV10, optB88-vdW and RPBE are single points on those structures. optB88-vdW is close kin to rev-vdW-DF2, so their agreement shows little. RPBE has no dispersion, so it binds large fragments too weakly, to the slab and to each other. A star marks what is adsorbed. Energies are electronic, with no zero-point energy unless they say so. PET-MAD ran with D3 dispersion. The slab is Rh100, with its lowest 50 atoms held, in a cell of 1.57 nm² by 25 Å, with a dipole correction. Its k-mesh is 2×2 shifted for structures and 3×3 for energies, which are extrapolated from a Gaussian smearing of 0.2 eV. Each energy had a search for lower electronic states. rev-vdW-DF2's also tested for a magnet, and the other methods have spin only where it found one. In a bond or a structure the slab's atoms are marked (s) and the layer's (l), and z is from the slab's highest atom under the layer alone. Atoms count as bonded within 1.22 times the sum of their covalent radii plus 0.1 Å, and hollows of different stacking aren't told apart. Wavenumbers are with the slab held still, so by the reduced mass the stretch of a bond to one of its atoms is too low, by up to about half where that atom is much the lighter. The layer is held still too, so the stretch of a heavy atom's bond to one of its light atoms can be several times too low. The layer's copies are spectators, and whatever the equation names is added to them. Every structure has that same count, which stay whole on the slab but are arranged anew, and its energy is taken against the layer alone, as its own search arranged it, which needn't be the lowest way. What is added can squeeze the spectators into the rest of a small cell, which can cost more than on a wide face at this coverage. Only a metal atom that is added, bare or in a complex, may bond to spectators, and not if one of its ligands is their like. Any other bond to one counts as another species, and so as another step. Whether such a layer would form, or last at a process's temperature, isn't tested here. Each reactant and product is at its lowest found, in a cell of its own with the whole layer. But RhCp(CO)2* was sought by landing the free molecule, so a lower form may lie behind a barrier. A path may pass through such a form, and the values still count from the given one.", "the_layer_alone_in_rev-vdW-DF2": {"copies_by_their_bonds": {"O to 3 Rh": 16}}, "search": "The learned potential PET-MAD began 64 scans, tried tops in 64 further arrangements of the spectators, and refined the lowest. Another search began from a low pose of RhCp(CO)2* that DFT had relaxed. DFT tried only the lowest few paths, and a lower one may exist. Moves between sites, of the spectators too, are taken to be faster than the step.", "known_errors": ["Against 15 barriers of small molecules on Ru, Rh, Ir and NiAl, derived from measurements (three are those of functionals that match molecular beams, one of them RPBE), the mean absolute error was 0.41 eV (46% of the mean size) in rev-vdW-DF2, 0.50 (55%) in r²SCAN+rVV10, 0.35 (39%) in optB88-vdW and 0.16 (18%) in RPBE. On average rev-vdW-DF2 put the 7 from the gas 0.56 eV (77%) too low, the 5 splittings on the surface 0.29 eV (31%) too low and the 3 recombinations 0.28 eV (22%) too high. In rev-vdW-DF2, 29 differences between them of over 0.2 eV (0.87 on average) were 58% off, and 86% had the right sign. So rev-vdW-DF2 missed our pass mark (0.2 eV and 25%, with differences under 50% off and 85% right in sign). RPBE met it. Trends between faces are barely tested. No measured case had a halogen, a precursor or a large ligand, or was on Mo or a silicide.", "In all 26 whole reactions that were checked against tabulated enthalpies (of metal halides, carbonyls and RuO₄), all four methods put the way from the gaseous precursor to the film too far uphill, by a mean 1.6 to 1.9 eV a molecule (47% to 57% of the mean size). Their spread doesn't show this error, and how it's shared among the steps is unknown.", "That check is of clean faces. Among spectators only two values were checked, water's binding among O on Ru and CO's barrier to burning among O on Rh (with 0.44 of a layer, against the measured 0.5), and the mean absolute error was 0.18 eV (20% of the mean size) in rev-vdW-DF2, 0.33 (37%) in r²SCAN+rVV10, 0.18 (21%) in optB88-vdW and 0.27 (30%) in RPBE. These are too few for a pass.", "A lower arrangement may exist. A fragment that is no step's reactant has seldom had such a start.", "Of 161 random states and tops on covered faces, a search twice as long from another seed found one lower by over 0.1 eV for 29 (18%), by 1.12 eV at most, and only a higher one for 25. It found one for 1 of the 2 that had none.", "In 14 random cases with no spin in the narrower cells, VASP's r²SCAN+rVV10 gave the saddles' heights over their two ends within 0.008 eV of this program's on average (1.0% of their mean size), and 0.04 eV at worst."], "outcome": "On the lowest proposed path DFT couldn't converge this step's saddle, so the barrier is only an estimate, which may be too high or too low. The top is no stationary point: DFT relaxed it with its reacting coordinates held where PET-MAD's path was highest, and with springs on any other bond within the adsorbate that was about to part. Its distances from the slab were held too, as a first relaxation slid away from that point or was otherwise unsound. ", "in_rev-vdW-DF2": {"apart": {"RhCp(CO)2*": "Rh to 3 Rh; C to 1 Rh (×2)", "O*": "O to 3 Rh"}, "at_the_top": {"bonds_to_the_slab_Å": {"Rh1–Rh(s)": [2.57, 2.59, 2.68], "C14–Rh(s)": [2.07], "O16–Rh(s)": [2.02]}, "own_bonds_Å": {"C2–C4": 1.36, "C4–C6": 1.51, "C6–C8": 1.5, "C2–C10": 1.46, "C8–C10": 1.36, "Rh1–C12": 1.87, "C12–O13": 1.15, "Rh1–C14": 1.95, "C14–O15": 1.17, "Rh1–O16": 2.17, "C6–O16": 1.44}, "bader_charge_e": 0.07, "bader_charges_e": {"Rh1": 0.48, "C2": 0.01, "C4": -0.02, "C6": 0.46, "C8": -0.08, "C10": 0.01, "C12": 0.97, "O13": -1.08, "C14": 0.88, "O15": -1.06, "O16": -0.9}, "work_function_eV": {"the_layer_alone": 6.56, "with_it": 5.73}, "wavenumbers_cm-1": "31 39 47 59 71 79 92 113 121 132 170 218 220 251 330 370 396 422 441 467 479 535 594 722 740 783 816 893 912 947 950 989 1019 1070 1090 1225 1241 1273 1351 1449 1545 1838 1999 2941 3117 3138 3143 3174", "to_the_nearest_spectators_Å": ["H9–O(l) 2.07", "H11–O(l) 2.18", "H9–O(l) 2.47"]}}, "notes": ["Some of the clean face's values are from a cell of another width.", "The clean face's top is no saddle."], "doubts": ["Some of these results are doubtful; see the notes after them."], "notes_on_the_results": {"doubts": ["On PET-MAD 7 of 64 starts of RhCp(CO)2* on the clean face broke up, so it may split as it lands. Its state is only the lowest that stayed whole."]}, "run_times": ["a search for a fragment's layers with the learned potential PET-MAD (133 atoms): 1,316 s on 16 vCPUs (AMD EPYC).", "anneals by molecular dynamics, and relaxations with a learned potential, and not DFT (116 atoms): 147 s on one shared H100.", "relaxations with a learned potential, and not DFT (116 atoms): 1 s on one shared H100.", "rev-vdW-DF2 relaxation of a slab in our DFT code, 5 runs (116 atoms): 80 to 185 s each on 16 vCPUs (AMD EPYC).", "rev-vdW-DF2 single point on a slab in our DFT code, with a search for lower electronic states, 3 runs (116 atoms): 46 to 789 s each on 16 vCPUs (AMD EPYC).", "a search for a fragment's poses with the learned potential PET-MAD (115 atoms): 945 s on 16 vCPUs (AMD EPYC).", "a search for a step's saddles with the learned potential PET-MAD, 3 runs (116 to 132 atoms): 4,655 to 8,053 s each on 16 vCPUs (AMD EPYC).", "a search for a fragment's poses among spectators with the learned potential PET-MAD (131 atoms): 1,584 s on 16 vCPUs (AMD EPYC).", "rev-vdW-DF2 search for a saddle and its ends in our DFT code, with the learned potential PET-MAD choosing the steps, 2 runs (132 atoms): 2,446 to 7,406 s each on 16 vCPUs (AMD EPYC).", "r²SCAN+rVV10 single point on a slab in our DFT code, with a search for lower electronic states, 2 runs (116 to 132 atoms): 272 to 1,476 s each on 16 vCPUs (AMD EPYC, Intel Xeon).", "optB88-vdW single point on a slab in our DFT code, with a search for lower electronic states, 2 runs (116 to 132 atoms): 91 to 517 s each on 16 vCPUs (AMD EPYC, Intel Xeon).", "RPBE single point on a slab in our DFT code, with a search for lower electronic states, 2 runs (116 to 132 atoms): 90 to 116 s each on 16 vCPUs (AMD EPYC, Intel Xeon).", "rev-vdW-DF2 relaxation of a held top in our DFT code, with the learned potential PET-MAD choosing the steps (132 atoms): 228 s on 16 vCPUs (Intel Xeon).", "a run of our DFT code that needed more memory (132 atoms): 1,389 s on 16 vCPUs (Intel Xeon).", "rev-vdW-DF2 single point on a slab in our DFT code, with a search for lower electronic states (132 atoms): 705 s on 32 vCPUs (Intel Xeon).", "rev-vdW-DF2 force constants of an adsorbate by finite differences in our DFT code, 3 runs (132 atoms): 1,059 to 4,674 s each on 16 vCPUs (AMD EPYC, Intel Xeon)."]}